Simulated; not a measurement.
{"formula": "Ba6Pt2CuBr3", "space_group": "C2/m", "property": "relaxed structure and formation energy", "method": {"name": "r²SCAN+rVV10", "program": "our DFT code"}, "notes": ["A learned potential took the relaxation's first steps, and DFT finished it. No distortion of lower symmetry was looked for, except any that an order of spins or orbitals brings, so the crystal may be unstable against one.", "The values with spin–orbit coupling rest on a further run, with no atom moved. All the others leave it out. In our tests on six compounds, our DFT code and VASP differed by 0.01 eV per atom on average in the coupling's effect on the formation energy.", "The hull is built from a list of measured and predicted phases of these elements, in the same method. Most of those were relaxed by a learned potential and then loosely by DFT, which in a few left the potential's cell as it was.", "In our tests the cohesive energies of 22 transition metals missed by 0.4 eV per atom on average, and a compound carries its elements' errors in proportion.", "The states at the Fermi level are averaged over about 0.1 eV.", "A label such as Ba1 counts that element's sites, in the structure's order.", "The formation energy is relative to bcc Ba, fcc Pt, fcc Cu and solid Br₂.", "Our list of phases has no other structure of this formula, so none was compared."], "values": {"formation_energy_eV_per_atom": -1.265, "energy_above_hull_meV_per_atom": 35, "cohesive_energy_eV_per_atom": 4.11, "band_gap_eV": 0.0, "states_at_fermi_level_per_eV_per_atom": 0.7, "unenhanced_sommerfeld_coefficient_mJ_per_K2_per_mol_of_atoms": 1.66, "density_g_per_cm3": 5.87, "volume_Å3_per_atom": 35.79, "magnetic_order": "none", "formation_energy_with_spin_orbit_eV_per_atom": -1.241, "band_gap_with_spin_orbit_eV": 0.0, "states_at_fermi_level_with_spin_orbit_per_eV_per_atom": 0.68, "dimensions_of_bonding": 3, "is_polar": false, "nearest_neighbours_Å": {"Ba–Pt": 3.11, "Ba–Cu": 3.2, "Ba–Br": 3.43}, "neighbours": {"Ba1": "2 Pt at 3.11 Å, 1 Cu at 3.20 Å and 3 Br (1 at 3.43 and 2 at 3.50 Å)", "Ba2": "2 Pt at 3.11 Å, 1 Cu at 3.20 Å and 3 Br (1 at 3.44 and 2 at 3.51 Å)", "Pt": "6 Ba at 3.11 Å [octahedron]", "Cu": "6 Ba at 3.20 Å [octahedron]", "Br1": "6 Ba (2 at 3.43 and 4 at 3.51 Å) [BrBa₆ octahedron, angles 79 to 101°]", "Br2": "6 Ba (2 at 3.44, 2 at 3.50 and 2 at 3.51 Å) [BrBa₆ octahedron, angles 79 to 101°]"}, "lowest_mixture_of_other_formulas": [{"formula": "Ba3Pt", "space_group": "R-3", "share_of_atoms": 0.333, "formation_energy_eV_per_atom": -0.534, "structure_is_from": "our own calculations"}, {"formula": "Ba2PtBr", "space_group": "R-3m", "share_of_atoms": 0.333, "formation_energy_eV_per_atom": -1.45, "structure_is_from": "Alexandria"}, {"formula": "BaBr2", "space_group": "Pnma", "share_of_atoms": 0.25, "formation_energy_eV_per_atom": -2.556, "structure_is_from": "the Materials Project"}, {"formula": "Cu", "share_of_atoms": 0.083}], "energy_above_that_mixture_meV_per_atom": 35}, "structure": {"cell": {"a": 7.763, "b": 13.45, "c": 8.625, "beta": 107.48}, "sites": [["Ba", "4i", 0.2705, 0, 0.7838], ["Ba", "8j", 0.2436, 0.1714, 0.2168], ["Pt", "4g", 0, 0.3332, 0], ["Cu", "2a", 0, 0, 0], ["Br", "2d", 0, 0.5, 0.5], ["Br", "4h", 0, 0.1652, 0.5]], "relaxed_in": "r²SCAN+rVV10", "before_relaxation": {"source": "a calculated one from the Alexandria database", "space_group": "C2/m", "cell": {"a": 7.943, "b": 13.761, "c": 8.804, "beta": 107.53}, "sites": [["Ba", "4i", 0.2724, 0, 0.7853], ["Ba", "8j", 0.2436, 0.172, 0.2146], ["Pt", "4g", 0, 0.3333, 0], ["Cu", "2a", 0, 0, 0], ["Br", "2d", 0, 0.5, 0.5], ["Br", "4h", 0, 0.1661, 0.5]]}}, "notes_on_the_results": {"notes": ["Through its 3 Br, each Ba shares edges with 3 Ba, and corners with 9 Ba (Ba–Br–Ba 79 to 180°). That count leaves out Pt and Cu.", "No moments survive from a start with parallel spins."], "on_the_method": {"known_error": "On compounds with a large volume per atom in our tests, it missed measured formation enthalpies by 0.06 eV per atom and volumes by 1.7% on average. Its competing phases and elements may have used any of our builds. Put on one zero, their energies agreed within 0.13 meV per atom in nine of ten, but about one magnetic run in fifty ended in another state."}}, "run_times": {"relaxation_and_ground_state": ["The learned potential PET-MAD, first guess at the structure, which DFT may not use (12 atoms): 15 s on 4 vCPUs (AMD EPYC).", "Our DFT code, r²SCAN+rVV10 single point (12 atoms, 3×3×3 k-mesh, spin-polarised): 65 s on 4 vCPUs (Intel Xeon).", "Our DFT code, r²SCAN+rVV10 single point, 2 runs (12 atoms, 100 k-points, light settings): 11 s and 19 s (spin-polarised) on 16 vCPUs (Intel Xeon).", "Our DFT code, r²SCAN+rVV10 relaxation, 2 runs (12 atoms): 22 s (100 k-points, 6 steps) and 24 s (245 k-points, 2 steps) on 16 vCPUs (Intel Xeon).", "Our DFT code, r²SCAN+rVV10 single point with band energies (12 atoms, 108 k-points, bands at 196 k-points): 25 s on 16 vCPUs (Intel Xeon).", "Our DFT code, r²SCAN+rVV10 single point with density of states (12 atoms, 48 k-points, 384-point k-mesh for the density of states): 13 s on 16 vCPUs (Intel Xeon).", "Our DFT code, r²SCAN+rVV10+SOC single point with density of states (12 atoms, 48 k-points, 384-point k-mesh for the density of states): 88 s on 16 vCPUs (Intel Xeon).", "Together these used 59 vCPU-minutes."]}}